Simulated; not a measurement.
{"fragment": "H", "formula": "H", "covered_by": "acac*, 4 in the cell, or 2.4 a nm²", "abbreviations": {"acac": "acetylacetonate, C5H7O2"}, "face": "Ru(10-15)", "about": "Part of a network of reactions for the thermal atomic layer deposition of Ru on itself. The slab was cut from the crystal at rev-vdW-DF2's lattice (a = 2.711, c = 4.276 Å), and is 7.2 Å thick, with its lowest 50% of atoms held. It has narrow (0001) terraces, between steps of both close-packed sorts. In rev-vdW-DF2's tests of this slab with Cl, CO and an adatom, a finer k-mesh than the energies' moved an energy of adsorption by up to 0.01 eV (0.6%), a wider cell (where the site was the same) by 0.01 eV (0.6%), and more held layers by 0.13 eV (7.0%), where the percentages are of those energies' mean size.", "method": "Plane-wave PAW DFT in our DFT code. rev-vdW-DF2 made the structures and vibrations, from starts that learned potentials proposed, and r²SCAN+rVV10, optB88-vdW and RPBE are single points on those structures. optB88-vdW is close kin to rev-vdW-DF2, so their agreement shows little. RPBE has no dispersion, so it binds large fragments too weakly, to the slab and to each other. A star marks what is adsorbed. Energies are electronic, with no zero-point energy unless they say so. PET-MAD ran with D3 dispersion. The slab is Ru100, with its lowest 50 atoms held, in a cell of 1.69 nm² by 25 Å, with a dipole correction. Its k-mesh is 2×2 shifted for structures and 2×2 shifted for energies, which are extrapolated from a Gaussian smearing of 0.2 eV. Each energy had a search for lower electronic states. rev-vdW-DF2's also tested for a magnet, and the other methods have spin only where it found one. In a bond or a structure the slab's atoms are marked (s) and the layer's (l), and z is from the slab's highest atom under the layer alone. Atoms count as bonded within 1.22 times the sum of their covalent radii plus 0.1 Å, and hollows of different stacking aren't told apart. Wavenumbers are with the slab held still, so by the reduced mass the stretch of a bond to one of its atoms is too low, by up to about half where that atom is much the lighter. The layer is held still too, so the stretch of a heavy atom's bond to one of its light atoms can be several times too low. The layer's copies are spectators, and whatever the equation names is added to them. Every structure has that same count, which stay whole on the slab but are arranged anew, and its energy is taken against the layer alone, as its own search arranged it, which needn't be the lowest way. What is added can squeeze the spectators into the rest of a small cell, which can cost more than on a wide face at this coverage. Only a metal atom that is added, bare or in a complex, may bond to spectators, and not if one of its ligands is their like. Any other bond to one counts as another species, and so as another step. Whether such a layer would form, or last at a process's temperature, isn't tested here.", "the_layer_alone_in_rev-vdW-DF2": {"copies_by_their_bonds": {"C to 1 Ru (×2); O to 1 Ru; O to 2 Ru": 1, "C to 1 Ru; C to 2 Ru; O to 1 Ru (×2)": 1, "O to 2 Ru (×2)": 1, "C to 1 Ru (×3); O to 1 Ru (×2)": 1}}, "known_errors": ["Against 9 binding energies of H, O and small molecules on Ru, Rh and Ir, derived from measurements, the mean absolute error was 0.33 eV (29% of the mean size) in rev-vdW-DF2, 0.49 (43%) in r²SCAN+rVV10, 0.33 (29%) in optB88-vdW and 0.29 (25%) in RPBE. In rev-vdW-DF2, all of them were too strong. RPBE's error is mostly that of NH₃ and two alkanes, which it binds too weakly or not at all. In rev-vdW-DF2, 7 differences between them of over 0.2 eV (0.61 on average) were 25% off, and 100% had the right sign. So rev-vdW-DF2 missed our pass mark (0.2 eV and 25%, with differences under 50% off and 85% right in sign). Trends between faces are barely tested. No measured case had a halogen, a precursor or a large ligand, or was on Mo or a compound.", "That check is of clean faces. Among spectators only two values were checked, water's binding among O on Ru and CO's barrier to burning among O on Rh (with 0.44 of a layer, against the measured 0.5), and the mean absolute error was 0.18 eV (20% of the mean size) in rev-vdW-DF2, 0.33 (37%) in r²SCAN+rVV10, 0.18 (21%) in optB88-vdW and 0.27 (30%) in RPBE. These are too few for a pass.", "A lower arrangement may exist. A fragment that is no step's reactant has seldom had such a start.", "Of 161 random states and tops on covered faces, a search twice as long from another seed found one lower by over 0.1 eV for 29 (18%), by 1.12 eV at most, and only a higher one for 25. It found one for 1 of the 2 that had none.", "In 14 random cases with no spin in the narrower cells, VASP's r²SCAN+rVV10 gave the saddles' heights over their two ends within 0.008 eV of this program's on average (1.0% of their mean size), and 0.04 eV at worst."], "search": "The learned potential PET-MAD relaxed 66 starts, and then 32 changes to the lowest. Some were set aside, as it bonded to a spectator (6 starts); a spectator broke up (4 starts). Another learned potential relaxed the lowest again. DFT relaxed 4 of the proposed structures.", "reaction": "0.5 H2(g) → H*", "its_energy_eV": {"covered": {"rev-vdW-DF2": -0.55, "r²SCAN+rVV10": -0.62, "optB88-vdW": -0.49, "RPBE": -0.41, "range": "0.21 eV, 41% of their mean size (0.13 eV without RPBE)", "signs": "agree"}, "clean": {"rev-vdW-DF2": -0.64, "r²SCAN+rVV10": -0.76, "optB88-vdW": -0.61, "RPBE": -0.53}}, "rise_from_the_clean_face_eV": {"rev-vdW-DF2": 0.1, "r²SCAN+rVV10": 0.13, "optB88-vdW": 0.12, "RPBE": 0.11, "range": "0.03 eV, 26% of their mean size (0.03 eV without RPBE)", "signs": "agree"}, "in_rev-vdW-DF2": {"bonded": "H to 3 Ru", "bonded_on_the_clean_face": "H to 2 Ru", "bonds_to_the_slab_Å": {"H1–Ru(s)": [1.87, 1.91, 1.92]}, "bader_charge_e": -0.24, "work_function_eV": {"the_layer_alone": 3.75, "with_it": 3.74}, "wavenumbers_cm-1": "723 853 1131", "to_the_nearest_spectators_Å": ["H1–O(l) 2.74", "H1–O(l) 3.30", "H1–H(l) 4.16"], "structure_Å": "H1 0.00 0.00 -0.07; Ru(s) 1.01 0.53 -1.55; Ru(s) -1.64 0.65 -0.81; Ru(s) -0.33 -1.73 -0.82; O(l) 1.94 1.06 1.55; O(l) -2.08 -1.59 1.95; H(l) 2.66 -1.10 2.93"}, "notes": ["Some of the clean face's values are from a cell of another width."], "run_times": ["a search for a fragment's layers with the learned potential PET-MAD (240 atoms): 7,437 s on 16 vCPUs (AMD EPYC).", "anneals by molecular dynamics, and relaxations with a learned potential, and not DFT (156 atoms): 114 s on one shared H100.", "relaxations with a learned potential, and not DFT, 2 runs (156 to 157 atoms): 3 s each on one shared H100.", "rev-vdW-DF2 relaxation of a slab in our DFT code, 8 runs (156 to 157 atoms): 388 to 1,517 s each on 16 vCPUs (AMD EPYC, Intel Xeon).", "rev-vdW-DF2 single point on a slab in our DFT code, with a search for lower electronic states, 5 runs (156 to 157 atoms): 180 to 2,216 s each on 16 vCPUs (AMD EPYC, Intel Xeon).", "a search for a fragment's poses with the learned potential PET-MAD (101 atoms): 103 s on 16 vCPUs (AMD EPYC).", "a search for a fragment's poses among spectators with the learned potential PET-MAD (157 atoms): 974 s on 16 vCPUs (Intel Xeon).", "r²SCAN+rVV10 single point on a slab in our DFT code, with a search for lower electronic states, 2 runs (156 to 157 atoms): 313 to 508 s each on 16 vCPUs (AMD EPYC).", "optB88-vdW single point on a slab in our DFT code, with a search for lower electronic states, 2 runs (156 to 157 atoms): 105 to 127 s each on 16 vCPUs (Intel Xeon).", "RPBE single point on a slab in our DFT code, with a search for lower electronic states, 2 runs (156 to 157 atoms): 85 to 114 s each on 16 vCPUs (AMD EPYC, Intel Xeon).", "rev-vdW-DF2 force constants of an adsorbate by finite differences in our DFT code (157 atoms): 313 s on 16 vCPUs (Intel Xeon)."]}